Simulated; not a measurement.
{"formula": "Ba6PdAg", "space_group": "P-31c", "property": "electron–phonon coupling and superconductivity", "method": {"name": "An attempt at harmonic phonons and their coupling to the electrons by linear response in r²SCAN, without spin–orbit coupling, and then at the isotropic Eliashberg equations, with an assumed μ* of 0.13, the conventional value (arXiv:cond-mat/9604124), which we take at the phonons' root mean square energy", "program": "dft", "known_error": "In our tests on 39 superconductors it gave 0.3 to 5.5 times the measured transition temperature, and typically 1.3 times, on 20 its λ was typically 1.5 times the value inferred from experiment, and a few metals that hardly superconduct, or don't, got transitions of up to 12 K."}, "notes": ["The remaining notes are on the crystal's structure and ground state.", "r²SCAN can give a metal moments that are too large, or that the real one lacks, and can choose the wrong order."], "caution": "Some of these results are doubtful; see the notes after them.", "structure": {"cell": {"a": 8.02, "c": 15.393}, "sites": [["Ba", "12i", 0.0002, 0.3228, 0.6209], ["Pd", "2b", 0, 0, 0], ["Ag", "2c", "1/3", "2/3", 0.25]], "relaxed_in": "r²SCAN", "starting_structure": "a calculated one from the Alexandria database"}, "values": {"electron_phonon_coupling_lambda": null, "superconducting_temperature_K": null}, "ground_state": {"method": "r²SCAN", "program": "dft", "energy_above_hull_meV_per_atom": 14, "magnetic_order": "ferromagnetic", "kind_of_order_is_decided_in_this_method": false}, "notes_on_the_results": {"notes": ["No value is given. The ground state has moments, which a run in PBEsol didn't keep, and this calculation is of the crystal without them.", "The run's numbers follow all the same. They may be far off.", "The DFT code relaxed the crystal again in r²SCAN, where its volume is 0.3% smaller. Linear response gave its harmonic phonons and their coupling to the electrons, on a mesh that stands for a supercell 15 Å wide. The electrons' smearing of 0.4 eV, with which the phonons were calculated, can hide a weak charge-density wave. For the sums over the Fermi surface, the phonons and their coupling were interpolated onto a much denser mesh.", "Coupling: λ = 0.21, with 0.73 states per eV per atom at r²SCAN's Fermi level. The phonons that couple have a logarithmic mean of 5.3 meV and a root mean square of 6.3 meV, so λ⟨ω²⟩ = 8 meV². That product goes inversely as the mass of the atoms that move, so it weighs light atoms most, and compares the strength of scattering only between crystals of like masses. The highest phonon is 12.4 meV.", "Phonons under 5.4 meV give half of λ. By wavevector, the 46% of the zone that couples most strongly gives half. The three lowest of the 48 branches give 12%. By the atoms that move, Ba gives 0.18, Pd gives 0.02 and Ag gives 0.02.", "Transition: the isotropic Eliashberg equations give none down to 0.1 K with an assumed repulsion of μ* = 0.13, or even 0.10.", "The coupling makes the electrons 1 + λ = 1.21 times as heavy, and with that their heat capacity over the temperature is γ = 16.60 mJ/(mol K²) per formula unit. The bands alone give a plasma energy of E = 1.6 eV and a Fermi speed of v = 0.28 × 10⁶ m/s, in the mean over directions. With no isotropic transition, no gap, penetration depth or coherence length is given.", "With an eighth of the points on the mesh for the Fermi surface, λ comes out 4% higher. The full mesh's density of states is within 3% of the converged one. The phonons' own mesh wasn't refined. At q = (0, 0, 0.5) and q = (0.5, 0, 0.5) in the reciprocal axes of the cell that is given, where a distortion would double the primitive cell, the phonons are merely interpolated, so an instability there could be missed.", "The remaining notes are on the crystal's structure and ground state.", "The magnetic order is undecided, since no order with opposed spins was tried."]}, "run_times": {"this_property": ["r²SCAN single point (16 atoms, 12 k-points): 17 s on 4 vCPUs (Intel Xeon).", "r²SCAN relaxation, 2 runs (16 atoms): 28 s (75 k-points, 3 steps) and 32 s (144 k-points, 2 steps) on 16 vCPUs (Intel Xeon).", "r²SCAN DFPT electron–phonon coupling with its ground state, Boltzmann resistivity and Eliashberg equations (16 atoms, 32 k-points, 4-point q-mesh, 864-point fine k- and q-mesh): 73 min on 60 vCPUs (Intel Xeon).", "Together these used 73 vCPU-hours."]}}